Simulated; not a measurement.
{"formula": "AgCrO4", "space_group": "Cmcm", "property": "magnetic ground state among collinear orders", "method": {"name": "r²SCAN", "program": "dft", "known_error": "On oxides and halides that come out as metals without a U in our tests, it told rightly whether a magnet has a net moment or is an antiferromagnet in 25 of 44, and gave moments to 32 of 38 that have no magnetic order. Its competing phases and elements may have used one too. Put on one zero, their energies agreed within 0.13 meV per atom in nine of ten, but about one magnetic run in fifty ended in another state."}, "notes": ["The moments are spins alone, and a site's is that within a sphere whose radius is about 0.4 of its atom's shortest bond.", "Without a U, r²SCAN can turn an insulating oxide or halide with moments into a metal.", "r²SCAN can give a metal moments that are too large, or that the real one lacks, and can choose the wrong order."], "caution": "Some of these results are doubtful; see the notes after them.", "values": {"magnetic_order": "antiferromagnetic", "kind_of_order_is_decided_in_this_method": true, "net_moment_μB_per_formula_unit": 0.0, "list_of_orders": [{"order": "the ground state's order (spins opposed in all of the Ag–Ag pairs at 3.53 Å and all at 5.05 Å)", "energy_meV_per_magnetic_atom": -15.5}, {"order": "spins opposed in all of the Ag–Ag pairs at 3.53 Å and half at 5.05 Å", "energy_meV_per_magnetic_atom": -13.3}, {"order": "spins opposed in all of the Ag–Ag pairs at 3.53 Å and none at 5.05 Å", "energy_meV_per_magnetic_atom": -11.7}, {"order": "no moments", "energy_meV_per_magnetic_atom": 0}]}, "structure": {"cell": {"a": 5.709, "b": 8.33, "c": 7.055}, "sites": [["Ag", "4a", 0, 0, 0], ["Cr", "4c", 0, 0.3509, 0.25], ["O", "8f", 0, 0.2419, 0.0561], ["O", "8g", 0.2381, 0.4646, 0.25]], "relaxed_in": "r²SCAN", "starting_structure": "a calculated one from the Materials Project"}, "ground_state": {"method": "r²SCAN", "program": "dft", "energy_above_hull_meV_per_atom": 53}, "notes_on_the_results": {"notes": ["By their coarse meshes of k-points, the list's energies can be several meV off.", "Spins are opposed in all of the Ag–Ag pairs at 3.53 Å and in all at 5.05 Å. The spins form alternating (011) layers, 2.7 Å apart.", "This is the lowest state found from 18 collinear starts. The list's distances and energies, per Ag, are from rougher runs with fewer k-points, on the structure relaxed from parallel spins. With the two compared states relaxed and with the full k-points, this state lies 14.6 meV per Ag below the state without moments."]}}